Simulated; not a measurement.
{"formula": "SrY2Te4", "space_group": "Cmcm", "property": "refractive index and optical absorption", "method": {"name": "r²SCAN+rVV10 by independent particles, moved to HSE06's gap, without excitons, local fields, phonons or spin–orbit coupling", "program": "dft", "known_error": "In our tests on 54 crystals with direct gaps over 1.2 eV, it missed the refractive index measured below the gap by 3% on average, while Abbe numbers were about a quarter too high, and absorption near the edge was often only half the measured."}, "notes": ["If p, d or f levels of Te form a band edge, spin–orbit coupling mixes them, which can brighten a weak or forbidden transition, though not one that parity forbids, and can shrink the spread between polarisations.", "The onsets share the error of HSE06's gap. In our tests on 150 semiconductors to which it gave 1 to 4 eV, HSE06 missed the measured gap by 0.3 eV on average, and was up to about 1 eV too narrow in ionic ones.", "Coordinates of k are in the reciprocal axes of the conventional cell.", "The remaining notes are on the crystal's structure and ground state.", "Without spin–orbit coupling, a narrow gap in r²SCAN+rVV10 of a compound of Sb, Te, Hg or Tl can be too wide as well as too narrow.", "With spin–orbit coupling a gap in r²SCAN+rVV10 is usually too narrow, so it needn't be nearer the real one than the gap without."], "caution": "Some of these results are doubtful; see the notes after them.", "structure": {"cell": {"a": 4.398, "b": 14.395, "c": 15.114}, "sites": [["Sr", "4c", 0, 0.1129, 0.25], ["Y", "8f", 0, 0.3653, 0.0678], ["Te", "4a", 0, 0, 0], ["Te", "4c", 0, 0.4463, 0.25], ["Te", "8f", 0, 0.2728, 0.6168]], "relaxed_in": "r²SCAN+rVV10", "starting_structure": "a calculated one from the Alexandria database"}, "values": {"refractive_index_at_long_wavelengths": 2.76, "electronic_permittivity": 7.6, "refractive_index_at_589_nm": 3.11, "refractive_index_at_589_nm_by_polarisation": {"along a": 3.15, "along b": 3.08, "along c": 3.1}, "birefringence_at_long_wavelengths": 0.037, "birefringence_at_589_nm": 0.065, "abbe_number": null, "onset_of_direct_absorption_at_1_per_μm_eV": 1.78, "onset_above_band_gap_eV": 0.72, "onset_of_direct_absorption_at_10_per_μm_eV": 2.58, "direct_absorption_at_589_nm_per_μm": 2.7, "efficiency_of_an_ideal_solar_cell_0.5_μm_thick_by_direct_absorption_percent": 14.0}, "ground_state": {"method": "r²SCAN+rVV10", "program": "dft", "energy_above_hull_meV_per_atom": 13, "magnetic_order": "none"}, "notes_on_the_results": {"notes": ["Every transition is moved up by 0.36 eV, which makes the least direct gap 1.57 eV, as in HSE06. The band gap in HSE06 is 1.06 eV, and without phonons nothing is absorbed between the two.", "The transition across r²SCAN+rVV10's least direct gap, at a point near k = (0, 0.85, 0), is forbidden or nearly so: its Kane energy 2|p|²/m is under 0.01 eV. The first transition at that point whose mean Kane energy is 1 eV or more lies 1.13 eV higher.", "Some polarisation reaches 1 per μm at 1.74 eV, and at 2.30 eV all of them do, a spread of 0.56 eV. By axis, it is first reached at 1.78 eV along a, 1.74 eV along b and 2.30 eV along c.", "Up to 9 eV, the mean ε₂, smoothed by 0.1 eV, has peaks of 12 at 3.5 eV and 8.9 at 6.2 eV.", "Light of 589 nm lies above the direct gap, so the index there is the real part of a complex one, which we haven't tested and which can change fast with the wavelength. The mean index rises by 0.5117 from 656 to 486 nm, for an Abbe number of 4.1, which doesn't count, since the crystal absorbs at or near those wavelengths.", "Sunlight (AM1.5G) offers 45.1 mA/cm² above the band gap of 1.06 eV, of which a film 500 nm thick on a mirror, with no reflection at its front, absorbs 20.3 by direct transitions. With only the radiative loss of a perfect absorber with that gap, a film's efficiency would be 14.0%. With so indirect a gap a real film also absorbs with a phonon's help, as silicon does, and could be far more efficient.", "Spin–orbit coupling, which is left out, narrows the least direct gap by 0.16 eV, and may move the onsets by as much. The absorption at 589 nm could then be much stronger.", "The remaining notes are on the crystal's structure and ground state.", "The crystal lies 13 meV per atom above another structure of this formula, one built by analogy with a form of BaY₂Te₄, in space group Pnma."]}, "run_times": {"this_property": ["HSE06 single point with band energies (14 atoms, 48 k-points, bands at 1 k-point): 26 s on 32 vCPUs (Intel Xeon).", "r²SCAN+rVV10 single point with independent-particle optics (14 atoms, 80 k-points, 40-point k-mesh for the optics, 208 bands, k·p interpolation between the k-points): 3.1 min on 4 vCPUs (Intel Xeon).", "r²SCAN+rVV10 single point with independent-particle optics (14 atoms, 80 k-points, 1 k-point for the optics, 54 empty bands): 78 s on 4 vCPUs (Intel Xeon).", "Together these used 31 vCPU-minutes."]}}